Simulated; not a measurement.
{"formula": "Ba3ScTe2O9", "space_group": "P-3m1", "property": "Bader charges", "method": {"name": "r²SCAN, with Bader's analysis of the density", "program": "our DFT code", "known_error": "In our tests on over 100 crystals, our DFT code's and VASP's mean charges of an element differed by 0.01 e in the median, and by about 0.3 e at most, in perchlorates, where our DFT code's match a calculation with all the electrons."}, "notes": ["Sites are numbered by element in the order of the structure's list, and are given only where an element's atoms differ by 0.05 e or more.", "A Bader charge is not an oxidation state: in a salt it's usually smaller, and in an alloy it also counts how the atoms share the space.", "Our own script averages the atoms' charges, and gives any maximum of the density on a bond between two like atoms of a non-metal or metalloid to those atoms.", "Electrons between the atoms, as in an electride, count as an atom's unless the density has a maximum there.", "The values leave out spin–orbit coupling."], "caution": "The crystal's structure or ground state is in some doubt; see the notes after the results.", "values": {"mean_charges_e": {"Ba": 1.6, "Sc": 2.08, "Te": 2.53, "O": -1.33}, "charges_of_unlike_sites_e": {"O1": -1.29, "O2": -1.35}, "mean_basin_volumes_Å3": {"Ba": 22.7, "Sc": 8.4, "Te": 11.9, "O": 13.8}}, "structure": {"cell": {"a": 5.949, "c": 7.311}, "sites": [["Ba", "1a", 0, 0, 0], ["Ba", "2d", "1/3", "2/3", 0.3289], ["Sc", "1b", 0, 0, 0.5], ["Te", "2d", "1/3", "2/3", 0.8217], ["O", "3e", 0.5, 0, 0], ["O", "6i", 0.1696, 0.8304, 0.6631]], "relaxed_in": "r²SCAN", "starting_structure": "a calculated one from the Alexandria database"}, "ground_state": {"method": "r²SCAN", "program": "our DFT code", "energy_above_hull_meV_per_atom": 116, "magnetic_order": "none"}, "notes_on_the_results": {"notes": ["The remaining notes are on the crystal's structure and ground state.", "The ground state's Fermi level lies about 1.2 eV below a gap of about 0.8 eV, with 1 hole between them for every 15 atoms.", "By the formula's charges, its Te has a partly filled s shell, so in the real crystal those ions may split into two valences and open a gap. In our tests BaBiO₃, SrBiO₃ and BiO₂ were metals with one Bi site, but had gaps in lower forms with two."]}, "run_times": {"this_property": ["Our DFT code, r²SCAN single point with Bader charges (15 atoms, 525 k-points): 14 s on 16 vCPUs (Intel Xeon)."]}}